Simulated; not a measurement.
{"formula": "NaHgAuSe2", "space_group": "Pccm", "property": "refractive index and optical absorption", "method": {"name": "r²SCAN+rVV10 by independent particles, moved to HSE06's gap, without excitons, local fields, phonons or spin–orbit coupling", "program": "dft", "known_error": "In our tests on 54 crystals with direct gaps over 1.2 eV, it missed the refractive index measured below the gap by 3% on average, while Abbe numbers were about a quarter too high, and absorption near the edge was often only half the measured."}, "notes": ["If p, d or f levels of Hg and Au form a band edge, spin–orbit coupling mixes them, which can shrink the spread between polarisations.", "The onsets share the error of HSE06's gap. In our tests on 150 semiconductors to which it gave 1 to 4 eV, HSE06 missed the measured gap by 0.3 eV on average, and was up to about 1 eV too narrow in ionic ones.", "Coordinates of k are in the reciprocal axes of the conventional cell.", "The remaining notes are on the crystal's structure and ground state.", "The gap in r²SCAN+rVV10 is typically 20 to 30% too narrow, by our tests."], "structure": {"cell": {"a": 5.133, "b": 6.685, "c": 7.413}, "sites": [["Na", "2e", 0, 0, 0.25], ["Hg", "2h", 0.5, 0.5, 0.25], ["Au", "2d", 0.5, 0, 0], ["Se", "4q", 0.2223, 0.2948, 0]], "relaxed_in": "r²SCAN+rVV10", "starting_structure": "a calculated one from the Alexandria database"}, "values": {"refractive_index_at_long_wavelengths": 2.68, "electronic_permittivity": 7.19, "refractive_index_at_589_nm": 3.04, "refractive_index_at_589_nm_by_polarisation": {"along a": 2.87, "along b": 3.26, "along c": 2.98}, "birefringence_at_long_wavelengths": 0.262, "birefringence_at_589_nm": 0.394, "abbe_number": null, "onset_of_direct_absorption_at_1_per_μm_eV": 2.32, "onset_above_band_gap_eV": 0.27, "onset_of_direct_absorption_at_10_per_μm_eV": 2.83, "direct_absorption_at_589_nm_per_μm": 0, "efficiency_of_an_ideal_solar_cell_0.5_μm_thick_by_direct_absorption_percent": 13.7}, "ground_state": {"method": "r²SCAN+rVV10", "program": "dft", "energy_above_hull_meV_per_atom": 44, "magnetic_order": "none"}, "notes_on_the_results": {"notes": ["Every transition is moved up by 0.54 eV, which makes the least direct gap 2.29 eV, as in HSE06. The band gap in HSE06 is 2.04 eV, and without phonons nothing is absorbed between the two.", "The transition across r²SCAN+rVV10's least direct gap, at a point near k = (0.5, 0.5, 0.41), is allowed: its Kane energy 2|p|²/m is 1.32 eV, as a mean over polarisations (0.00 along a, 4.0 along b and 0.00 along c).", "Some polarisation reaches 1 per μm at 2.29 eV, and at 2.74 eV all of them do, a spread of 0.45 eV. By axis, it is first reached at 2.33 eV along a, 2.29 eV along b and 2.74 eV along c.", "Up to 9 eV, the mean ε₂, smoothed by 0.1 eV, has peaks of 10 at 3.4 eV and 10 at 5.3 eV.", "The mean index rises by 0.4132 from 656 to 486 nm, for an Abbe number of 5.0, which doesn't count, since the crystal absorbs at or near those wavelengths.", "Sunlight (AM1.5G) offers 13.7 mA/cm² above the band gap of 2.04 eV, of which a film 500 nm thick on a mirror, with no reflection at its front, absorbs 8.6 by direct transitions. With only the radiative loss of a perfect absorber with that gap, a film's efficiency would be 13.7%.", "Spin–orbit coupling, which is left out, narrows the band gap by 0.07 eV, but hardly changes the least direct one.", "The remaining notes are on the crystal's structure and ground state.", "The crystal's relaxation began in space group P2/c with 10 atoms in the primitive cell, and ended within 0.03 Å of the higher symmetry of space group Pccm."]}, "run_times": {"this_property": ["HSE06 single point with band energies (10 atoms, 72 k-points, bands at 6 k-points): 61 s on 16 vCPUs (Intel Xeon).", "r²SCAN+rVV10 single point with independent-particle optics (10 atoms, 72 k-points, 36-point k-mesh for the optics, 127 bands, k·p interpolation between the k-points): 2.6 min on 4 vCPUs (Intel Xeon).", "r²SCAN+rVV10 single point with independent-particle optics (10 atoms, 72 k-points, 1 k-point for the optics, 19 empty bands): 70 s on 4 vCPUs (Intel Xeon).", "Together these used 32 vCPU-minutes."]}}